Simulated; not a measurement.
{"formula": "TaMnCoGa", "space_group": "F-43m", "property": "refractive index and optical absorption", "method": {"name": "r²SCAN by independent particles, moved to HSE06's gap, without excitons, local fields, phonons or spin–orbit coupling", "program": "dft"}, "notes": ["The onsets share the error of HSE06's gap. In our tests on eight compounds of Cr, Fe, Co or Ni without moments, HSE06's gap was always wider than the measured one, by 0.5 to 2.3 eV, about as much as it lay above plain r²SCAN's.", "The remaining notes are on the crystal's structure and ground state.", "r²SCAN puts the magnetic metals Cr, Fe and Co too low in energy beside many of their compounds, so one that has been made can seem unstable, most of all where that element is among its competing phases.", "In an intermetallic compound, boride, carbide or silicide of a transition metal, the gap in r²SCAN can be too wide as well as too narrow."], "caution": "Some of these results are doubtful; see the notes after them.", "values": {"refractive_index_at_long_wavelengths": 4.77, "electronic_permittivity": 22.7, "refractive_index_at_589_nm": 6.04, "abbe_number": null, "onset_of_direct_absorption_at_1_per_μm_eV": 1.42, "onset_above_band_gap_eV": 0.29, "onset_of_direct_absorption_at_10_per_μm_eV": 1.72, "direct_absorption_at_589_nm_per_μm": 17, "efficiency_of_an_ideal_solar_cell_0.5_μm_thick_by_direct_absorption_percent": 24.4}, "structure": {"cell": {"a": 5.894}, "sites": [["Ta", "4a", 0, 0, 0], ["Mn", "4c", 0.25, 0.25, 0.25], ["Co", "4d", 0.75, 0.75, 0.75], ["Ga", "4b", 0.5, 0.5, 0.5]], "relaxed_in": "r²SCAN", "starting_structure": "a calculated one from the Open Quantum Materials Database"}, "ground_state": {"method": "r²SCAN", "program": "dft", "energy_above_hull_meV_per_atom": 139, "magnetic_order": "none"}, "notes_on_the_results": {"notes": ["The shift to HSE06's gap, of 1.12 eV, is probably set by d or f levels. It would then be false for the other transitions, and this spectrum far from the real one.", "Every transition is moved up by 1.12 eV, which makes the least direct gap 1.42 eV, as in HSE06. The band gap in HSE06 is 1.13 eV, and without phonons nothing is absorbed between the two.", "The transition across r²SCAN's least direct gap, at Γ, is weak: its Kane energy 2|p|²/m is 0.53 eV, as a mean over polarisations. Several states lie at each end, and the Kane energy is summed over those at one end. The first transition at that point whose mean Kane energy is 1 eV or more lies 2.21 eV higher.", "Up to 8 eV, the mean ε₂, smoothed, has peaks of 34 at 2.8 eV, 29 at 4.8 eV and 9.2 at 7.5 eV.", "Light of 589 nm lies above the direct gap, so the index there is the real part of a complex one, which we haven't tested and which can change fast with the wavelength. The index rises by 0.4456 from 656 to 486 nm, for an Abbe number of 11.3, which doesn't count, since the crystal absorbs at or near those wavelengths.", "Sunlight (AM1.5G) offers 43.4 mA/cm² above the band gap of 1.13 eV, of which a film 500 nm thick on a mirror, with no reflection at its front, absorbs 31.9 by direct transitions. With only the radiative loss of a perfect absorber with that gap, a film's efficiency would be 24.4%. That is as uncertain as the absorption near the edge.", "The shift exceeds the gap that it corrects, so the strength of the absorption near the edge is uncertain.", "Spin–orbit coupling, which is left out, narrows the least direct gap by 0.11 eV, and may move the onsets by as much."], "on_the_method": {"known_error": "In our test on pyrite, in which so large a shift was set by d levels, this method put the edge of absorption over 1 eV too high."}}, "run_times": {"this_property": ["HSE06 single point with band energies (4 atoms, 7×7×7 k-mesh, bands at 2 k-points): 16 s on 16 vCPUs (AMD EPYC).", "r²SCAN single point with independent-particle optics, 2 runs (4 atoms, 9×9×9 k-mesh): 10 s (1 k-point for the optics, 21 empty bands) and 54 s (28 empty bands) on 4 vCPUs (AMD EPYC).", "Together these used 8.5 vCPU-minutes."]}}